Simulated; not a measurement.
{"formula": "CdIn2Te4", "space_group": "I-4", "property": "the gap and the moments in a hybrid functional", "method": {"name": "a hybrid functional, starting from the crystal as relaxed in r²SCAN+rVV10", "program": "dft", "settings": {"hybrid": "r2SCAN0"}, "run_in": "r²SCAN0", "as_run": ["The DFT code calculated the crystal as relaxed in r²SCAN+rVV10, with no atom moved, in r²SCAN0, which has 25% exact exchange at every range, with the rest of exchange and correlation from r²SCAN."], "in_general": "Bands and any moments are made self-consistent in the hybrid from the ground state's magnetic order, with atoms held and without spin–orbit coupling. The less a crystal screens, the more exact exchange it needs. In our tests against 125 nonmagnetic solids' measured gaps, HSE06 was mostly nearer where PBE0 gave under 5 eV, which averaged 0.5 too wide. PBE0 was nearer above. Beyond 6.5 eV both fell short. The DFT code gives the levels and the moments, and our own scripts find the band edges among them.", "caveats": ["Spin–orbit coupling, which is left out, may narrow this gap. In our tests on 257 tellurides, pooled over methods from PBE and r²SCAN to hybrids and G₀W₀, it took 0.2 eV off the gap in the median, and up to 0.6."]}, "notes": ["The DFT code calculated the crystal as relaxed in r²SCAN+rVV10, with no atom moved, in r²SCAN0, which has 25% exact exchange at every range, with the rest of exchange and correlation from r²SCAN."], "values": {"band_gap_by_r²SCAN0_in_eV": 2.53}, "structure": {"cell": {"a": 6.292, "c": 12.475}, "sites": [["Cd", "2a", 0, 0, 0], ["In", "2b", 0, 0, 0.5], ["In", "2c", 0, 0.5, 0.25], ["Te", "8g", 0.2236, 0.2721, 0.6376]], "relaxed_in": "r²SCAN+rVV10", "starting_structure": "a measured one from the Crystallography Open Database"}, "notes_on_the_results": {"notes": ["Band gap (r²SCAN0): 2.53 eV, direct, at Γ. Spin–orbit coupling, which is left out, may narrow this gap. In our tests on 257 tellurides, pooled over methods from PBE and r²SCAN to hybrids and G₀W₀, it took 0.2 eV off the gap in the median, and up to 0.6. r²SCAN+rVV10's own gap is 1.34 eV, and direct."]}, "run_times": {"this_calculation": ["r²SCAN0 single point with band energies (7 atoms, 75 k-points, bands at 5 k-points): 38 s on 16 vCPUs (AMD EPYC)."]}}